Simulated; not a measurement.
{"formula": "C6H4N2O5", "space_group": "P2_12_12_1", "property": "relaxed structure and formation energy", "method": {"name": "r²SCAN+rVV10", "program": "dft", "known_error": "On molecular and organic crystals with hydrogen in our tests, none with a Hubbard U, it put 14 formation energies 0.1 eV per atom below their measured enthalpies, and made volumes 5% too small, on average. Its competing phases and elements may have used any of our builds. Put on one zero, their energies agreed within 0.13 meV per atom in nine of ten, but about one magnetic run in fifty ended in another state."}, "notes": ["The hull is built from a list of measured and predicted phases of these elements, in the same method. Most of those were relaxed by a learned potential and then loosely by DFT, which in a few left the potential's cell as it was.", "The formation energy leaves out zero-point energy, which matters with so much hydrogen.", "The cohesive energy is relative to free atoms, and not to free molecules.", "An organic compound can lie far above the hull and still keep, since its bonds change only over high barriers.", "The groups are judged by their atoms' distances, and leave out bonds to metals.", "A label such as C1 counts that element's sites, in the structure's order.", "The formation energy is relative to graphite, H₂ molecules, O₂ molecules and N₂ molecules.", "Our list of phases has no other structure of this formula, so none was compared.", "In a crystal of molecules, the gap in r²SCAN+rVV10 was typically 35 to 45% narrower than by G₀W₀ in our tests."], "values": {"formation_energy_eV_per_atom": -0.299, "energy_above_hull_meV_per_atom": 480, "cohesive_energy_eV_per_atom": 4.97, "band_gap_eV": 2.3, "gap_is_direct": true, "least_direct_gap_eV": 2.3, "density_g_per_cm3": 1.83, "volume_Å3_per_atom": 9.85, "magnetic_order": "none", "covalent_groups_of_non_metals_per_formula_unit": {"C6H4N2O5": 1}, "dimensions_of_bonding": 0, "is_polar": false, "nearest_neighbours_Å": {"H–O": 1.02, "C–H": 1.08, "C–O": 1.21, "O–N": 1.23, "C–N": 1.35}, "neighbours": {"C1": "1 H at 1.08 Å, 1 N at 1.35 Å and 1 C at 1.37 Å (N–C–C 121°)", "C2 and C6": "1 N at 1.37 to 1.45 Å and 2 C at 1.38 to 1.50 Å", "C3 and C4": "1 H at 1.08 Å and 2 C at 1.37 to 1.38 Å (C–C–C 118 to 119°)", "C5": "2 O at 1.21 and 1.31 Å (123° apart) and 1 C at 1.50 Å", "H1": "1 O at 1.02 Å, facing 1 O at 1.52 Å (O–H···O 154°)", "H2, H3 and H4": "1 C at 1.08 Å", "O1, O2 and O5": "1 N at 1.23 to 1.30 Å", "O3": "1 H at 1.02 Å and 1 C at 1.31 Å", "O4": "1 C at 1.21 Å", "N1": "2 O at 1.23 Å (124° apart) and 1 C at 1.45 Å", "N2": "1 O at 1.30 Å and 2 C at 1.35 and 1.37 Å"}, "lowest_mixture_of_other_formulas": [{"formula": "C3H3O3N3", "space_group": "C2/c", "share_of_atoms": 0.353, "formation_energy_eV_per_atom": -0.711, "structure_is_from": "the Materials Project"}, {"formula": "NH4HCO3", "space_group": "Pccn", "share_of_atoms": 0.294, "formation_energy_eV_per_atom": -0.965, "structure_is_from": "the Materials Project"}, {"formula": "CO2", "space_group": "Pa-3", "share_of_atoms": 0.176, "formation_energy_eV_per_atom": -1.384, "structure_is_from": "the Materials Project"}, {"formula": "C", "share_of_atoms": 0.176}], "energy_above_that_mixture_meV_per_atom": 480}, "measured": ["Measured at an unlisted temperature: a = 5.998 Å, b = 9.048 Å and c = 13.244 Å (Wu et al., Crystal Growth & Design, 2007; COD 4504291). The relaxed volume is 6.8% smaller. In the measured cell, the relaxed fractional coordinates put every atom but H within 0.14 Å of its measured place, and every H within 0.24 Å. A measured place of H is often rough, above all where it was found with X-rays, which hardly see H and put it too near the atom that it is bonded to.", "Measured: volume 10.57 Å³/atom (293 K, diffraction).", "Measured: volume 10.78 Å³/atom (diffraction)."], "structure": {"cell": {"a": 5.878, "b": 8.685, "c": 13.116}, "sites": [["C", "4a", 0.0596, 0.1015, 0.0199], ["C", "4a", 0.0681, 0.9677, 0.178], ["C", "4a", 0.1396, 0.4019, 0.3438], ["C", "4a", 0.1458, 0.5362, 0.5044], ["C", "4a", 0.1954, 0.919, 0.2716], ["C", "4a", 0.2456, 0.4375, 0.4347], ["H", "4a", 0.0884, 0.9332, 0.7326], ["H", "4a", 0.1525, 0.1779, 0.97], ["H", "4a", 0.2124, 0.3216, 0.2898], ["H", "4a", 0.2246, 0.5624, 0.5768], ["O", "4a", 0.0459, 0.1076, 0.4569], ["O", "4a", 0.0502, 0.2178, 0.6051], ["O", "4a", 0.1124, 0.0092, 0.7908], ["O", "4a", 0.1211, 0.8162, 0.3247], ["O", "4a", 0.1451, 0.8627, 0.6297], ["N", "4a", 0.0381, 0.6344, 0.9594], ["N", "4a", 0.1624, 0.0699, 0.11]], "relaxed_in": "r²SCAN+rVV10", "before_relaxation": {"source": "a measured one from the Crystallography Open Database", "space_group": "P2_12_12_1", "cell": {"a": 5.998, "b": 9.048, "c": 13.244}, "sites": [["C", "4a", 0.0561, 0.1028, 0.0231], ["C", "4a", 0.0691, 0.9688, 0.177], ["C", "4a", 0.1322, 0.4041, 0.3462], ["C", "4a", 0.1421, 0.538, 0.5022], ["C", "4a", 0.1949, 0.9233, 0.2708], ["C", "4a", 0.235, 0.4394, 0.4352], ["H", "4a", 0.101, 0.935, 0.725], ["H", "4a", 0.1217, 0.17, 0.9791], ["H", "4a", 0.1975, 0.3371, 0.3019], ["H", "4a", 0.2122, 0.56, 0.563], ["O", "4a", 0.0246, 0.1097, 0.4552], ["O", "4a", 0.0319, 0.2134, 0.6016], ["O", "4a", 0.1203, 0.0058, 0.7898], ["O", "4a", 0.1228, 0.8253, 0.3228], ["O", "4a", 0.1513, 0.8634, 0.6322], ["N", "4a", 0.054, 0.6335, 0.9616], ["N", "4a", 0.1577, 0.0699, 0.1115]]}}, "notes_on_the_results": {"notes": ["DFT reaches this structure both by itself and after a learned potential has taken the relaxation's first steps. No distortion of lower symmetry was looked for, except any that an order of spins or orbitals brings, so the crystal may be unstable against one.", "Its volume ends 7% smaller than in the measured structure from which it began. The calculation leaves out thermal and zero-point expansion.", "The strongest bonds, judged by their lengths, form separate C₆H₄O₅N₂ groups, and the shortest contact between those is H–O at 2.33 Å. Between atoms other than H it is O–N at 2.84 Å.", "No moments survive from a start with parallel spins.", "The band gap is direct, at Γ. The valence bands are as high at the zone-boundary point k = (0, 0.5, 0), to within 0.01 eV. Here k is in the reciprocal axes of the conventional cell."]}, "run_times": {"relaxation_and_ground_state": ["The learned potential PET-MAD, first guess at the structure, which DFT may not use (68 atoms): 35 s on 4 vCPUs (AMD EPYC).", "r²SCAN+rVV10 single point, 2 runs (68 atoms, 12 k-points, spin-polarised): 11 to 12 s each on 16 vCPUs (AMD EPYC).", "r²SCAN+rVV10 relaxation, 4 runs (68 atoms): from 15 s (12 k-points, 6 steps) to 62 s (12 k-points, 9 steps) on 16 vCPUs, summing to 2.1 min.", "r²SCAN+rVV10 single point with band energies, 2 runs (68 atoms, 16 k-points): 13 s (bands at 8 k-points) and 22 s (bands at 43 k-points) on 16 vCPUs (AMD EPYC).", "Together these used 52 vCPU-minutes."]}}